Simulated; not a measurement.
{"formula": "MgTaIr2", "space_group": "I4/mmm", "property": "relaxed structure and formation energy", "method": {"name": "r²SCAN", "program": "dft", "known_error": "On alloys and other crystals with few anions or none in our tests, it missed measured formation enthalpies by 0.05 eV per atom and volumes by 1.5% on average. Its competing phases and elements may have used any of our builds. Put on one zero, their energies agreed within 0.13 meV per atom in nine of ten, but about one magnetic run in fifty ended in another state."}, "notes": ["A learned potential took the relaxation's first steps, and DFT finished it. No distortion of lower symmetry was looked for, except any that an order of spins or orbitals brings, so the crystal may be unstable against one.", "The values with spin–orbit coupling rest on a further run, with no atom moved. All the others leave it out.", "The hull is built from a list of measured and predicted phases of these elements, in the same method. Most of those were relaxed by a learned potential and then loosely by DFT, which in a few left the potential's cell as it was.", "In our tests the cohesive energies of 22 transition metals missed by 0.4 eV per atom on average, and a compound carries its elements' errors in proportion.", "The states at the Fermi level are averaged over about 0.1 eV.", "The formation energy is relative to hcp Mg, bcc Ta and fcc Ir."], "structure": {"cell": {"a": 4.219, "c": 6.915}, "sites": [["Mg", "2a", 0, 0, 0], ["Ta", "2b", 0, 0, 0.5], ["Ir", "4d", 0, 0.5, 0.25]], "relaxed_in": "r²SCAN", "before_relaxation": {"source": "a calculated one from the Materials Project", "space_group": "Fm-3m", "cell": {"a": 6.285}, "sites": [["Mg", "4a", 0, 0, 0], ["Ta", "4b", 0.5, 0.5, 0.5], ["Ir", "8c", 0.25, 0.25, 0.25]]}}, "values": {"formation_energy_eV_per_atom": -0.677, "energy_above_hull_meV_per_atom": 0, "cohesive_energy_eV_per_atom": 6.66, "band_gap_eV": 0.0, "states_at_fermi_level_per_eV_per_atom": 0.22, "unenhanced_sommerfeld_coefficient_mJ_per_K2_per_mol_of_atoms": 0.51, "density_g_per_cm3": 15.91, "volume_Å3_per_atom": 15.39, "magnetic_order": "none", "list_of_orders": [{"order": "parallel spins (0.4 μB on Ir)", "energy_meV_per_magnetic_atom": 0}, {"order": "spins opposed in 1/3 of the Ir–Ir pairs at 3.14 Å (0.3 μB on Ir)", "energy_meV_per_magnetic_atom": 10.6}, {"order": "spins opposed in 2/3 of the Ir–Ir pairs at 3.14 Å (0.2 μB on Ir)", "energy_meV_per_magnetic_atom": 17.7}, {"order": "no moments", "energy_meV_per_magnetic_atom": 19.7}], "formation_energy_with_spin_orbit_eV_per_atom": -0.67, "band_gap_with_spin_orbit_eV": 0.0, "states_at_fermi_level_with_spin_orbit_per_eV_per_atom": 0.23, "dimensions_of_bonding": 3, "is_polar": false, "nearest_neighbours_Å": {"Mg–Ir": 2.73, "Ta–Ir": 2.73}, "neighbours": {"Mg": "8 Ir at 2.73 Å and 4 Ta at 2.98 Å [cuboctahedron]", "Ta": "8 Ir at 2.73 Å and 4 Mg at 2.98 Å [cuboctahedron]", "Ir": "4 Mg at 2.73 Å, 4 Ta at 2.73 Å and 4 Ir at 2.98 Å [cuboctahedron]"}, "lowest_mixture_of_other_formulas": [{"formula": "Mg2TaIr3", "space_group": "Cmmm", "share_of_atoms": 0.75, "formation_energy_eV_per_atom": -0.649, "structure_is_from": "Alexandria"}, {"formula": "TaIr", "space_group": "Cmcm", "share_of_atoms": 0.25, "formation_energy_eV_per_atom": -0.652, "structure_is_by_analogy": true}], "energy_above_that_mixture_meV_per_atom": -27}, "notes_on_the_results": {"notes": ["The crystal's relaxation began in space group Fm-3m with 4 atoms in the primitive cell, and didn't keep that symmetry.", "The TaIr in the mixture lies 11 meV per atom below a measured form, which is in space group Pmma (COD 1523600).", "Learned potentials relaxed some other structures of this formula and put them higher, and DFT didn't calculate them. The nearest is in space group Fm-3m, and is estimated to lie about 60 meV per atom higher.", "The relaxed crystal is itself among the listed phases, one from OQMD.", "This is the lowest state found from eight collinear starts. The list's distances and energies, per Ir, are from rougher runs with fewer k-points, on the structure relaxed from parallel spins. With the two compared states relaxed and with the full k-points, this state lies 134 meV per Ir below parallel spins."]}, "run_times": {"relaxation_and_ground_state": ["The learned potential PET-MAD, first guess at the structure, which DFT may not use (4 atoms): 13 s on 4 vCPUs (AMD EPYC).", "r²SCAN single point, 11 runs: from 3 s (4 atoms, 8×8×8 k-mesh, spin-polarised, light settings) to 14 s (8 atoms, 256 k-points, spin-polarised, light settings) on 4 vCPUs, summing to 71 s.", "r²SCAN single point (4 atoms, 3,456 k-points): 3 s on one H100 GPU.", "r²SCAN relaxation, 8 runs: from 4 s (4 atoms, 9×9×9 k-mesh, 5 steps) to 3.5 min (8 atoms, 1,728 k-points, spin-polarised, 9 steps) on 4 vCPUs, summing to 7.7 min.", "r²SCAN relaxation (8 atoms, 1,728 k-points, spin-polarised, 8 steps): 6 s on one H100 GPU.", "r²SCAN relaxation (4 atoms, 15×15×15 k-mesh, spin-polarised, 4 steps): 8 s on 16 vCPUs (AMD EPYC).", "r²SCAN single point, 9 runs (spin-polarised): from 8 s (4 atoms, 8×8×8 k-mesh, light settings) to 2.0 min (8 atoms, 1,728 k-points) on 4 vCPUs (Intel Xeon), summing to 6.7 min.", "r²SCAN single point with band energies (4 atoms, 800 k-points, bands at 301 k-points): 9 s on 4 vCPUs (Intel Xeon 6975P-C).", "r²SCAN single point with density of states (4 atoms, 14×14×14 k-mesh): 11 s on 4 vCPUs (AMD EPYC 9R45).", "r²SCAN+SOC single point with density of states (4 atoms, 14×14×14 k-mesh): 42 s on 4 vCPUs (Intel Xeon Platinum 8175M).", "Together these used 69 vCPU-minutes and 9 s of an H100."]}}